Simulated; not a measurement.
{"formula": "LiYF4", "space_group": "I4_1/a", "property": "the optical frequencies, with the atoms that move in each", "method": {"name": "lattice dynamics at Γ, starting from the crystal as relaxed in r²SCAN0", "program": "our DFT code", "run_in": "r²SCAN0", "as_run": ["Our DFT code calculated the vibrations at Γ by perturbation theory in r²SCAN0, for the relaxed crystal. The force constants come from a coarser k-mesh than usual, and are corrected by the change that r²SCAN shows between the two."], "in_general": "The harmonic frequencies at the zone centre of the primitive cell are calculated in the ground state's own method and magnetic order, for a metal or an insulator. They leave out the longitudinal shift, anharmonicity and the rest of the zone, so they can't show that a crystal is stable. Against 15 or more crystals' measurements, r²SCAN's and HSE06's highest frequency was typically 2 or 3% off, more if soft. Our DFT code gives the force constants, or VASP the forces on displaced atoms, from which our own scripts take them. The scripts impose the crystal's symmetry and the acoustic sum rule, and find the modes."}, "notes": ["Our DFT code calculated the vibrations at Γ by perturbation theory in r²SCAN0, for the relaxed crystal. The force constants come from a coarser k-mesh than usual, and are corrected by the change that r²SCAN shows between the two."], "values": {"lowest_optical_vibration_at_Γ_in_cm⁻¹": 146, "highest_vibration_at_Γ_without_the_longitudinal_shift_in_cm⁻¹": 476}, "structure": {"origin_choice": 2, "cell": {"a": 5.135, "c": 10.682}, "sites": [["Li", "4a", 0, 0.25, 0.125], ["Y", "4b", 0, 0.25, 0.625], ["F", "16f", 0.1635, 0.0308, 0.794]], "relaxed_in": "r²SCAN0", "starting_structure": "a measured one from the Crystallography Open Database"}, "notes_on_the_results": {"notes": ["Optical vibrations at Γ in cm⁻¹, each with the element that has the largest share of its kinetic energy: 146 (×2, 89% F), 154 (×2, 66% F), 155 (100% F), 180 (60% F), 203 (×2, 57% Y), 208 (83% F), 242 (100% F), 249 (51% Y), 261 (42% F), 271 (100% F), 301 (×2, 79% F), 331 (×2, 96% F), 335 (×2, 77% F), 336 (72% F), 365 (100% F), 369 (65% Li), 377 (96% F), 380 (×2, 67% F), 385 (87% F), 438 (100% F), 443 (61% Li), 453 (×2, 89% Li), 459 (100% F), 476 (×2, 67% Li). In a polar crystal these are the transverse frequencies.", "Each element's frequency in cm⁻¹, if one of its atoms moved in every primitive cell, all in step, with the other atoms held, as a root mean square over sites and directions: Li 410, Y 220 and F 308. The root mean square of all the frequencies at Γ, with the three acoustic ones as zero, is 316 cm⁻¹."]}, "run_times": {"this_calculation": ["Our DFT code, r²SCAN0 DFPT Γ-point phonons with their ground state (12 atoms, 32 k-points): 6.6 min on 16 vCPUs (AMD EPYC).", "Our DFT code, r²SCAN DFPT Γ-point phonons with their ground state, 2 runs (12 atoms): 36 s (32 k-points) and 66 s (75 k-points) on 16 vCPUs (AMD EPYC).", "Together these used 2.2 vCPU-hours."]}}